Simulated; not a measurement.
{"formula": "Nd2CuO4", "space_group": "I4/mmm", "property": "surface energy and band edges", "of": {"face": "(0 0 1)", "termination": "half a plane of CuO2, with Nd at 1.83 Å beneath it as cut"}, "method": {"name": "r²SCAN on a slab, with HSE06 for the band edges that are marked so", "program": "our DFT code", "known_error": "Magnets with a gap are untested, and on ten faces of other crystals ionisation energies were on average 0.8 eV too low in r²SCAN and 0.4 eV off in HSE06, and up to 1.7 and 1.1 too low."}, "notes": ["The slab was started in the crystal's magnetic order, and no other was tried at the face.", "The band edges are the crystal's own, and leave out the face's states in the gap.", "The moments are sizes, for each element's outermost atoms, however deep those lie. Each is within a sphere whose radius is about 0.4 of its atom's shortest bond, so a change in that bond at the face changes the value by that alone.", "The cut leaves half of one plane on each side, and a face that ends in a whole plane can have very different values.", "The cut breaks 25.7 Nd–O (2.69 Å) and 12.8 Cu–O (1.97 Å) bonds per nm², for the two new faces together.", "The slab's atoms weren't shaken in DFT, so any distortion that orders the orbitals at the face may have been missed. In our tests with a U on six faces whose ions have a choice of orbitals, shaking lowered two surface energies, by 12 and 23%.", "The band edges leave out the 4f levels of Nd, which may really lie in the gap and set the ionisation energy or the affinity.", "The slab is bare and stoichiometric. A learned potential (PET-OMat) chose its cut and starting positions, from which r²SCAN relaxed it, with its middle held. A reconstruction may have been missed.", "The remaining notes are on the crystal's structure and ground state.", "Nd is calculated as trivalent, with its 4f electrons held in the core, so their moment and levels are left out. Its PAW file is pslibrary's, regenerated with an added f projector that was set by agreement with VASP.", "r²SCAN can choose the wrong magnetic order, or give one to a crystal that really has none."], "caution": "The crystal's structure or ground state is in some doubt; see the notes after the results.", "values": {"surface_energy_J_per_m2": 1.3, "ionisation_energy_eV": 6.2, "electron_affinity_eV": 5.94, "ionisation_energy_hse06_eV": 6.93, "electron_affinity_hse06_eV": 4.59, "gap_at_face_eV": 0.11, "filled_surface_states_above_valence_top_eV": 0.15, "tensile_surface_stress_averaged_over_directions_N_per_m": -1.1, "outer_atoms_move_out_from_slab_middle_A": {"Cu": -0.04, "O": -0.33}, "moment_within_spheres_of_topmost_atoms_μB": {"Cu": 0.43}, "their_moment_within_spheres_in_the_crystal_μB": {"Cu": 0.48}}, "structure": {"cell": {"a": 3.949, "c": 12.267}, "sites": [["Nd", "4e", 0, 0, 0.351], ["Cu", "2a", 0, 0, 0], ["O", "4c", 0, 0.5, 0], ["O", "4d", 0, 0.5, 0.25]], "relaxed_in": "r²SCAN", "starting_structure": "a measured one from the Crystallography Open Database", "slab": {"atoms": 42, "thickness_A": 18.4, "surface_cell": {"a": 5.58, "b": 5.58, "gamma": 90.0}}}, "ground_state": {"method": "r²SCAN", "program": "our DFT code", "energy_above_hull_meV_per_atom": 0, "magnetic_order_without_4f_moments": "antiferromagnetic"}, "notes_on_the_results": {"notes": ["The remaining notes are on the crystal's structure and ground state.", "Learned potentials relaxed some other structures of this formula and put them higher, and DFT didn't calculate them, so one may still be lower.", "Without a U, the gap in r²SCAN of a compound with moments on an open d shell can be several times too narrow."]}, "run_times": {"this_property": ["The learned potential PET-OMat, first guess at the structure, which DFT may not use (14 atoms): 9 s on 4 vCPUs (AMD EPYC).", "The learned potential PET-OMat, screening and relaxations of candidate slabs, 4 runs: from 44 s (at most 96 atoms, 1 face) to 9.7 min (at most 200 atoms, 2 faces) on 16 vCPUs (AMD EPYC), summing to 21 min.", "Our DFT code, r²SCAN single point, 13 runs (spin-polarised): from 12 s (14 atoms, 192 k-points) to 8.8 min (70 atoms, 63 k-points, cell with vacuum) on 16 vCPUs (AMD EPYC), summing to 26 min.", "Our DFT code, r²SCAN single point, 2 runs (spin-polarised): 36 s (28 atoms, 9 k-points, cell with vacuum) and 50 s (14 atoms, 180 k-points) on 4 vCPUs (AMD EPYC).", "Our DFT code, r²SCAN relaxation in a fixed cell, 6 runs (spin-polarised, cell with vacuum): from 47 s (28 atoms, 16 k-points, 5 steps) to 2.7 min (70 atoms, 12 k-points, 6 steps) on 16 vCPUs (AMD EPYC), summing to 11 min.", "Our DFT code, r²SCAN single point with band energies, 3 runs (spin-polarised, cell with vacuum): from 2.4 min (42 atoms, 36 k-points, bands at 38 k-points) to 4.5 min (70 atoms, 20 k-points, bands at 20 k-points) on 16 vCPUs (AMD EPYC), summing to 11 min.", "Our DFT code, r²SCAN single point with band energies, 2 runs (14 atoms, bands at 1 k-point, spin-polarised): 14 s (36 k-points) and 28 s (162 k-points) on 4 vCPUs (AMD EPYC).", "Our DFT code, HSE06 single point with band energies (14 atoms, 36 k-points, bands at 7 k-points, spin-polarised): 3.3 min on 16 vCPUs (AMD EPYC).", "Our DFT code, HSE06 single point, with its SCF unconverged (42 atoms, 9 k-points, spin-polarised, cell with vacuum): 6.7 min on 16 vCPUs (AMD EPYC).", "Our DFT code, HSE06 single point, 2 runs (9 k-points, spin-polarised, cell with vacuum): 35 min (28 atoms) and 3.8 h (42 atoms) on 16 vCPUs (AMD EPYC).", "Our DFT code, HSE06 single point, unfinished (56 atoms, 6 k-points, spin-polarised, cell with vacuum): 5.0 h on 16 vCPUs (AMD EPYC).", "Together these used 171 vCPU-hours.", "These runs were for 3 cuts of its faces together."]}}